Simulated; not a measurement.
{"formula": "FePS3", "space_group": "C2/m", "property": "relaxed structure and ground state", "method": {"name": "BEEF-vdW", "program": "VASP 6.6.1", "in_general": "The crystal is relaxed with density functional theory in VASP, a plane-wave PAW code, using BEEF-vdW, a nonlocal van der Waals functional that was trained on molecules, solids and surfaces, with spin. DFT starts from a learned potential's guess (PET-MAD or PET-OMat) where that lies near the starting structure, and from the starting structure too where the guess goes far. A few collinear magnetic orders are tried wherever a moment survives, and the relaxation keeps the starting symmetry unless such an order lowers it. All this is at 0 K, for perfectly ordered crystals, without zero-point energy, spin–orbit coupling or a Hubbard U. VASP gives the energies, forces and stresses, and our own optimiser moves the atoms and the cell, with the stress corrected for the finite cutoff."}, "caution": "Some of these results are doubtful; see the notes after them.", "structure": {"cell": {"a": 6.032, "b": 10.268, "c": 7.08, "beta": 105.29}, "sites": [["Fe", "4g", 0, 0.132, 0], ["P", "4i", 0.4338, 0, 0.8391], ["S", "4i", 0.2657, 0, 0.2483], ["S", "8j", 0.2533, 0.3335, 0.2257]], "relaxed_in": "BEEF-vdW", "starting_structure": "a measured one from the Crystallography Open Database", "before_relaxation": {"space_group": "C2/m", "cell": {"a": 5.934, "b": 10.28, "c": 6.772, "beta": 107.2}, "sites": [["Fe", "4g", 0, 0.1672, 0], ["P", "4i", 0.4429, 0, 0.8292], ["S", "4i", 0.2508, 0, 0.2474], ["S", "8j", 0.2481, 0.3341, 0.2479]]}}, "values": {"volume_Å3_per_atom": 21.15, "density_g_per_cm3": 2.87, "formation_energy_eV_per_atom": -0.282, "band_gap_eV": 0.71, "least_direct_gap_eV": 0.73, "magnetic_order": "antiferromagnetic", "net_spin_moment_μB_per_formula_unit": 0.0, "largest_atomic_spin_moment_μB": 3.33}, "measured": ["Measured at an unlisted temperature: a = 5.934 Å, b = 10.280 Å, c = 6.772 Å and β = 107.20° (Klingen et al., Zeitschrift für anorganische und allgemeine Chemie 401, 97, 1973; COD 1527654). The relaxed volume is 7.2% larger. In the measured cell, the relaxed fractional coordinates put the farthest atom 0.36 Å from its measured place."], "notes_on_the_results": {"notes": ["Relaxed FePS₃: space group C2/m, 10 atoms in the primitive cell, 21.15 Å³ per atom, 2.87 g/cm³", "Neighbours: Fe has 6 S (2 at 2.45, 2 at 2.48 and 2 at 2.81 Å) and 1 Fe at 2.71 Å [FeS₆ octahedron, uneven bonds, angles 81 to 113°]. P has 3 S (2 at 2.03 and 1 at 2.06 Å) and 1 P at 2.21 Å. S1 has 1 P at 2.06 Å and 2 Fe at 2.45 Å. S2 has 1 P at 2.03 Å and 2 Fe at 2.48 and 2.81 Å.", "The strongest bonds, judged by their lengths, form layers, and the shortest contact between those is S–S at 3.92 Å.", "DFT ends in this structure both from the starting structure and from a learned potential's guess.", "Formation energy: −0.282 eV per atom, from ferromagnetic bcc Fe (space group Im-3m), black P (space group Cmce; measured enthalpies usually start from red P or else from white P, which lies higher) and orthorhombic S₈ (space group Fddd).", "Magnetism: antiferromagnetic, with no net moment. Spins are parallel out to 2.71 Å, and opposed in half of the Fe–Fe pairs at 3.87 Å. The spins form (110) layers 1.3 to 3.7 Å apart, two up and two down. The moments within atomic spheres, whose radii are about 0.4 of each atom's shortest bond and so grow with it, are Fe ±3.33; S1 ±0.09; S2 ±0.06 and ±0.02 μB.", "This is the lowest state found from 15 collinear starts. On the structure relaxed from parallel spins, rougher runs with fewer k-points give the states these energies in meV per Fe, by the share of Fe–Fe pairs that are opposed: none at 2.69 Å, half at 3.90 Å, all at 7.08 Å and half at 7.37 Å, −39; this order (none at 2.69 Å, half at 3.90 Å, none at 7.08 Å and half at 7.37 Å), −39; none at 2.69 Å, half at 3.90 Å, half at 7.08 Å and all at 7.37 Å, −32; none at 2.69 Å, half at 3.90 Å, half at 7.08 Å and none at 7.37 Å, −32; parallel, 0; all at 2.69 Å, none at 3.90 Å, none at 7.08 Å and none at 7.37 Å, +207. With each relaxed and with the full k-points, this state lies 41 meV per Fe below parallel spins. The order that is lowest in the list has no final run to set against this one, so the pattern of the opposed spins is in doubt. The list leaves out further states, from −12.8 up.", "This order shifts atoms by up to 0.01 Å, which is averaged out in the structure above.", "Band gap (BEEF-vdW): 0.71 eV, indirect. The least direct gap is 0.73 eV. That is in the zone of the magnetic cell, which is twice as large as the crystal's primitive cell and folds its bands."], "on_the_method": {"caveats": ["The order that is lowest in the list has no final run to set against this one, so the pattern of the opposed spins is in doubt."]}}, "run_times": {"this_calculation": ["VASP, BEEF-vdW single point, 9 runs (10 atoms): from 27 s (48 k-points, light settings) to 3.8 min (128 k-points, spin-polarised) on 16 vCPUs, summing to 14 min.", "VASP, BEEF-vdW single point, 12 runs (spin-polarised, light settings): from 64 s (20 atoms, 24 k-points) to 8.4 min (40 atoms, 16 k-points) on 32 vCPUs, summing to 38 min.", "The learned potential PET-OMat, finite-difference Hessian to precondition DFT's relaxation, 5 runs: from 9 s to 15 s (both of those: 10 atoms) on 4 vCPUs (Intel Xeon), summing to 60 s.", "VASP, BEEF-vdW relaxation, 3 runs (10 atoms, spin-polarised): from 8.8 min (100 k-points, 3 steps) to 36 min (100 k-points, 13 steps) on 16 vCPUs, summing to 59 min.", "VASP, BEEF-vdW relaxation, 2 runs (20 atoms, spin-polarised): 12 min (60 k-points, 3 steps) and 19 min (24 k-points, 5 steps) on 32 vCPUs.", "VASP, BEEF-vdW single point with band energies (20 atoms, 60 k-points, bands at 268 k-points, spin-polarised): 44 min on 32 vCPUs (AMD EPYC).", "Together these used 79 vCPU-hours."]}}